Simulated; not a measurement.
{"series": "Ru in place of Al at the grain boundaries of RhAl (CsCl type)", "what_changes": "the boundary", "about": "These values are gathered from the members' own records, and the series may have further members that aren't given here. A pair of members is compared in the methods that have both. The methods disagree on it if two put it in opposite orders, each by more than any stated margin, and it's otherwise too close to tell if one is within that margin. Signs are counted likewise. A percentage is null where the mean size is within the margin. Agreement between methods doesn't show that they're right.", "quantities": [{"quantity": "segregation energy, in eV: the guest's lowest form at the boundary less its lowest in the bulk, so negative where it's bound", "methods_and_checks": ["r²SCAN relaxations, from a learned potential's search, with the other methods as single points on those structures, scaled to their own lattices. They're at 0 K, with one guest in a small periodic cell. A guest is kept to its named sort of site, in the bulk too, though it may prefer another. In our tests on 6 cases in conducting compounds, twice the area moved the lowest segregation energy by 0.03 eV on average (3% of the mean size, and at most 0.05 eV), and the change in the work of separation by 0.02 eV on average (2% of the mean size, and at most 0.03 eV). Harder searches on other potentials found a form over 0.05 eV lower, in the bulk or at the boundary, in 1 of 20 random cases, and on the faces in 1 of 20. The wider cells were of NiAl, RuAl and TiN, the searches were in those, ZrN and TaN, and neither had a silicide or an antisite. Too few measurements could be compared to pass or fail our segregation energies in conducting compounds. Against the only one, a loosely measured free energy in NiAl, r²SCAN bound the guest too strongly, by 438% of the measured size."], "members": [{"member": "Σ3 (112)[1-10] symmetric tilt boundary", "note": "A form at the boundary that relaxed about 0.4 eV lower isn't counted, since in it the guest or a host's atom moved to the other element's site.", "r²SCAN": -0.92, "PBEsol": -1.08, "RPBE": -1.03}, {"member": "Σ5 (310)[001] symmetric tilt boundary", "note": "A form at the boundary that relaxed about 0.1 eV lower isn't counted, since in it the guest or a host's atom moved to the other element's site.", "r²SCAN": -1.19, "PBEsol": -1.17, "RPBE": -1.1}, {"member": "Σ3 (111)[1-10] symmetric tilt boundary", "r²SCAN": -0.61, "PBEsol": -0.4, "RPBE": -0.5}], "agreement": {"margin": 0.05, "all methods": {"on_each_member's_sign": {"agree": 3, "disagree": 0}, "on_each_pair's_order": {"agree": 3, "disagree": 0}}, "PBEsol against r²SCAN": {"on_each_member's_sign": {"agree": 3, "disagree": 0}, "on_each_pair's_order": {"agree": 3, "disagree": 0}, "mean_difference": 0.0233, "mean_absolute_difference_as_percent_of_the_mean_size": 14.3, "mean_absolute_difference_in_changes_between_members_as_percent_of_their_mean_size": 63.8}, "RPBE against r²SCAN": {"on_each_member's_sign": {"agree": 3, "disagree": 0}, "on_each_pair's_order": {"agree": 3, "disagree": 0}, "mean_difference": 0.03, "mean_absolute_difference_as_percent_of_the_mean_size": 11.4, "mean_absolute_difference_in_changes_between_members_as_percent_of_their_mean_size": 37.9}}}]}